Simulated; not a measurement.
{"formula": "Co2RhSi2", "space_group": "P4/mbm", "property": "electric field gradients and quadrupole couplings", "method": {"name": "r²SCAN", "program": "dft", "known_error": "In our tests on 74 crystals, none a known magnet or with a U, 83 quadrupole couplings lay typically 10% from the measured ones, but small ones can be far off, and in four salts with nearly degenerate d orbitals Fe's Mössbauer splittings were mostly 1.6 to 3 times too large."}, "notes": ["The gradients are for atoms at rest. Vzz is the tensor's principal value of largest size. A coupling is the size of eQVzz/h, for the isotope's tabulated quadrupole moment Q (Stone, IAEA, INDC(NDS)-0833, 2021).", "The gradients are those of the magnetic state, whose order, uneven filling of the orbitals or slight distortion can give a site a gradient or an asymmetry that the structure's symmetry forbids. Where it makes a site's atoms differ, the largest is given. An NQR line leaves out the hyperfine field of that order, which would split it.", "The remaining notes are on the crystal's structure and ground state.", "r²SCAN puts the magnetic metals Cr, Fe and Co too low in energy beside many of their compounds, so one that has been made can seem unstable, most of all where that element is among its competing phases.", "r²SCAN can give a metal moments that are too large, or that the real one lacks, and can choose the wrong order."], "caution": "Some of these results are doubtful; see the notes after them.", "values": {"sites": {"Co": {"Vzz_1e21_V_per_m2": 4.15, "asymmetry": 0.84, "Vzz_axis": "along c", "isotope": "59Co", "quadrupole_coupling_size_MHz": 42.2, "highest_NQR_line_MHz": 8.35}, "Rh": {"Vzz_1e21_V_per_m2": -3.39, "asymmetry": 0.0}, "Si": {"Vzz_1e21_V_per_m2": 1.98, "asymmetry": 0.5}}}, "structure": {"cell": {"a": 6.536, "c": 2.656}, "sites": [["Co", "4g", 0.1442, 0.6442, 0], ["Rh", "2b", 0, 0, 0.5], ["Si", "4h", 0.3501, 0.8501, 0.5]], "relaxed_in": "r²SCAN", "starting_structure": "a calculated one from the Alexandria database"}, "ground_state": {"method": "r²SCAN", "program": "dft", "energy_above_hull_meV_per_atom": 129, "magnetic_order": "antiferromagnetic"}, "notes_on_the_results": {"notes": ["By Löwdin's projections, Co's d orbitals hold 8.05 electrons, and dxy + dx²−y² − (dxz + dyz)/2 − dz² is +0.18, with z along the axis of Vzz. These counts move charge from anions to cations, so they compare only between sites with like neighbours, and to about 0.03 electron. A positive imbalance makes Vzz more positive, but uneven p orbitals, which aren't counted, often outweigh it.", "At Rh and Si, a coarser mesh of k-points may change the gradient by up to a quarter, or by 0.04 × 10²¹ V/m² where it is small.", "Where the asymmetry is near 1, Vzz's sign and axis say little."]}, "run_times": {"this_property": ["r²SCAN single point with electric field gradients, 2 runs (10 atoms, spin-polarised): 62 s (1,568 k-points) and 2.1 min (3,402 k-points) on 16 vCPUs (AMD EPYC).", "r²SCAN single point (10 atoms, 792 k-points, spin-polarised): 39 s on 16 vCPUs (AMD EPYC).", "Together these used 60 vCPU-minutes."]}}